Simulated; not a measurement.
{"formula": "C13H17ClN4O4", "space_group": "P2_1", "property": "Bader charges", "method": {"name": "r²SCAN+rVV10, with Bader's analysis of the density", "program": "our DFT code", "known_error": "In our tests on over 100 crystals, our DFT code's and VASP's mean charges of an element differed by 0.01 e in the median, and by about 0.3 e at most, in perchlorates, where our DFT code's match a calculation with all the electrons."}, "notes": ["Sites are numbered by element in the order of the structure's list, and are given only where an element's atoms differ by 0.05 e or more.", "A Bader charge is not an oxidation state: in a salt it's usually smaller, and in an alloy it also counts how the atoms share the space.", "Our own script averages the atoms' charges, and gives any maximum of the density on a bond between two like atoms of a non-metal or metalloid to those atoms.", "The remaining notes are on the crystal's structure and ground state.", "In a crystal of molecules, the gap in r²SCAN+rVV10 was typically 35 to 45% narrower than by G₀W₀ in our tests."], "structure": {"cell": {"a": 4.765, "b": 16.078, "c": 8.946, "beta": 96.73}, "sites": [["C", "2a", 0.0229, 0, 0.0678], ["C", "2a", 0.0447, 0.6943, 0.62], ["C", "2a", 0.1148, 0.5793, 0.289], ["C", "2a", 0.1265, 0.4862, 0.3209], ["C", "2a", 0.151, 0.1418, 0.0175], ["C", "2a", 0.2427, 0.5833, 0.1417], ["C", "2a", 0.2299, 0.9892, 0.1852], ["C", "2a", 0.2684, 0.9106, 0.276], ["C", "2a", 0.2853, 0.6511, 0.7073], ["C", "2a", 0.4139, 0.4639, 0.2718], ["C", "2a", 0.411, 0.0582, 0.2184], ["C", "2a", 0.4498, 0.3745, 0.2288], ["C", "2a", 0.4361, 0.8454, 0.2011], ["H", "2a", -0.037, 0.7428, 0.6884], ["H", "2a", 0.0356, 0.9543, 0.7545], ["H", "2a", 0.1235, 0.451, 0.9718], ["H", "2a", 0.1224, 0.1502, 0.4186], ["H", "2a", 0.0952, 0.1068, 0.7181], ["H", "2a", 0.0647, 0.8847, 0.2967], ["H", "2a", 0.1123, 0.7241, 0.5204], ["H", "2a", 0.195, 0.5009, 0.5395], ["H", "2a", 0.2544, 0.6123, 0.3747], ["H", "2a", 0.2564, 0.2972, 0.0795], ["H", "2a", 0.3436, 0.6427, 0.1226], ["H", "2a", 0.3798, 0.9255, 0.3863], ["H", "2a", 0.3699, 0.3702, 0.8344], ["H", "2a", 0.3125, 0.8153, 0.1059], ["H", "2a", 0.3495, 0.8657, 0.8179], ["H", "2a", 0.4593, 0.3376, 0.3328], ["H", "2a", 0.4183, 0.9805, 0.6383], ["O", "2a", 0.0898, 0.4623, 0.4679], ["O", "2a", 0.117, 0.2078, 0.9503], ["O", "2a", 0.2178, 0.3507, 0.1237], ["O", "2a", 0.4377, 0.5181, 0.1429], ["N", "2a", 0.016, 0.5728, 0.0109], ["N", "2a", 0.367, 0.1286, 0.1325], ["N", "2a", 0.3687, 0.5719, 0.6783], ["N", "2a", 0.4394, 0.688, 0.8213], ["Cl", "2a", 0.4554, 0.2643, 0.6646]], "relaxed_in": "r²SCAN+rVV10", "starting_structure": "a measured one from the Crystallography Open Database"}, "values": {"mean_charges_e": {"C": 0.54, "H": 0.13, "O": -1.18, "N": -1.05, "Cl": -0.31}, "charges_of_unlike_sites_e": {"C1": 0.4, "C2": -0.02, "C3": 0.0, "C4": 0.59, "C5": 1.97, "C6": 0.83, "C7": 0.1, "C8": 0.06, "C9": 1.05, "C10": 0.42, "C11": 0.97, "C12": 0.53, "C13": 0.11, "H1": 0.08, "H2": 0.04, "H3": 0.18, "H4": 0.04, "H5": 0.05, "H6": 0.06, "H7": 0.08, "H8": 0.61, "H9": 0.03, "H10": 0.62, "H11": 0.1, "H12": 0.06, "H13": 0.06, "H14": 0.1, "H15": 0.04, "H16": 0.03, "H17": 0.04, "O1": -1.2, "O2": -1.22, "O3": -1.18, "O4": -1.11, "N1": -1.28, "N2": -0.95, "N3": -1.26, "N4": -0.72}, "mean_basin_volumes_Å3": {"C": 7.5, "H": 5.7, "O": 15.9, "N": 12.4, "Cl": 31.0}}, "ground_state": {"method": "r²SCAN+rVV10", "program": "our DFT code", "energy_above_hull_meV_per_atom": 243, "magnetic_order": "none"}, "notes_on_the_results": {"notes": ["The remaining notes are on the crystal's structure and ground state.", "Its volume ends 7% smaller than in the measured structure from which it began. The calculation leaves out thermal and zero-point expansion."]}, "run_times": {"this_property": ["Our DFT code, r²SCAN+rVV10 single point with Bader charges (78 atoms, 64 k-points): 74 s on 16 vCPUs (Intel Xeon)."]}}